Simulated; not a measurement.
{"formula": "FeNi5Pd2", "space_group": "I4/mmm", "property": "relaxed structure and formation energy", "method": {"name": "r²SCAN", "program": "dft", "known_error": "On magnetic metals in our tests, it missed measured formation enthalpies by 0.08 eV per atom and volumes by 2% on average. Its competing phases and elements may have used any of our builds. Put on one zero, their energies agreed within 0.13 meV per atom in nine of ten, but about one magnetic run in fifty ended in another state."}, "notes": ["A learned potential took the relaxation's first steps, and DFT finished it. No distortion of lower symmetry was looked for, except any that an order of spins or orbitals brings, so the crystal may be unstable against one.", "The hull is built from a list of measured and predicted phases of these elements, in the same method. Most of those were relaxed by a learned potential and then loosely by DFT, which in a few left the potential's cell as it was.", "In our tests the cohesive energies of 22 transition metals missed by 0.4 eV per atom on average, and a compound carries its elements' errors in proportion.", "The states at the Fermi level are averaged over about 0.1 eV.", "A label such as Ni1 counts that element's sites, in the structure's order.", "The formation energy is relative to ferromagnetic bcc Fe, ferromagnetic fcc Ni and fcc Pd (ferromagnetic in r²SCAN, unlike the real metal; the moments lower that metal by about 10 meV per Pd atom).", "Our list of phases has no other structure of this formula, so none was compared.", "r²SCAN puts the magnetic metals Cr, Fe and Co too low in energy beside many of their compounds, so one that has been made can seem unstable, most of all where that element is among its competing phases. In our tests, the formation energies of CoSb, Co₂P, Zr₂Co, HfCo₂, FeGe, FeSi and Cr₃Si lay about 0.1 to 0.2 eV per atom above measured ones, but those of Pt's alloys with Cr or Fe (CrPt₃, FePt, FePt₃ and Fe₃Pt) lay about as far below.", "r²SCAN can give a metal moments that are too large, or that the real one lacks, and can choose the wrong order."], "values": {"formation_energy_eV_per_atom": -0.041, "energy_above_hull_meV_per_atom": 44, "cohesive_energy_eV_per_atom": 4.56, "band_gap_eV": 0.0, "states_at_fermi_level_per_eV_per_atom": 0.61, "unenhanced_sommerfeld_coefficient_mJ_per_K2_per_mol_of_atoms": 1.43, "density_g_per_cm3": 9.83, "volume_Å3_per_atom": 11.87, "magnetic_order": "ferromagnetic", "kind_of_order_is_decided_in_this_method": true, "net_moment_μB_per_formula_unit": 7.19, "dimensions_of_bonding": 3, "is_polar": false, "nearest_neighbours_Å": {"Fe–Ni": 2.46, "Ni–Ni": 2.46, "Pd–Pd": 2.6}, "neighbours": {"Fe": "12 Ni (8 at 2.46 and 4 at 2.59 Å) [cuboctahedron]", "Ni1": "8 Ni at 2.46 Å and 4 Fe at 2.59 Å [cuboctahedron]", "Ni2": "2 Fe at 2.46 Å, 6 Ni (2 at 2.46 and 4 at 2.59 Å) and 4 Pd (2 at 2.61 and 2 at 2.66 Å) [cuboctahedron]", "Pd": "4 Pd at 2.60 Å and 8 Ni (4 at 2.61 and 4 at 2.66 Å) [cuboctahedron]"}, "shortest_distances_of_other_pairs_Å": {"Fe–Pd": 3.56, "Fe–Fe": 3.67}, "lowest_mixture_of_other_formulas": [{"formula": "FeNi8", "space_group": "I4/mmm", "share_of_atoms": 0.562, "formation_energy_eV_per_atom": -0.06, "structure_is_from": "Alexandria"}, {"formula": "FeNiPd4", "space_group": "Cmmm", "share_of_atoms": 0.375, "formation_energy_eV_per_atom": -0.137, "structure_is_by_analogy": true}, {"formula": "Ni", "share_of_atoms": 0.062}], "energy_above_that_mixture_meV_per_atom": 44}, "structure": {"cell": {"a": 3.669, "c": 14.107}, "sites": [["Fe", "2a", 0, 0, 0], ["Ni", "2b", 0, 0, 0.5], ["Ni", "8g", 0, 0.5, 0.1159], ["Pd", "4e", 0, 0, 0.2524]], "relaxed_in": "r²SCAN", "before_relaxation": {"source": "a calculated one from the Alexandria database", "space_group": "I4/mmm", "cell": {"a": 3.698, "c": 14.313}, "sites": [["Fe", "2a", 0, 0, 0], ["Ni", "2b", 0, 0, 0.5], ["Ni", "8g", 0, 0.5, 0.1155], ["Pd", "4e", 0, 0, 0.252]]}}, "run_times": {"relaxation_and_ground_state": ["The learned potential PET-OMat, first guess at the structure, which DFT may not use (8 atoms): 10 s on 4 vCPUs (AMD EPYC).", "r²SCAN single point, 8 runs: from 6 s (8 atoms, 400 k-points, light settings) to 31 s (8 atoms, 1,125 k-points, spin-polarised) on 4 vCPUs (AMD EPYC), summing to 2.0 min.", "r²SCAN single point, 4 runs (spin-polarised): from 16 s (32 atoms, 98 k-points, light settings) to 31 s (16 atoms, 288 k-points, light settings) on 16 vCPUs (AMD EPYC), summing to 84 s.", "r²SCAN relaxation, 3 runs (spin-polarised): from 13 s (8 atoms, 400 k-points, 5 steps) to 18 s (16 atoms, 196 k-points, 6 steps) on 16 vCPUs (AMD EPYC), summing to 48 s.", "r²SCAN single point with band energies (8 atoms, 1,125 k-points, bands at 223 k-points, spin-polarised): 21 s on 16 vCPUs (AMD EPYC).", "Together these used 50 vCPU-minutes."]}}